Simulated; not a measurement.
{"material": "YGa₂ on Si(111)", "family": "metallic compounds on silicon and germanium", "design": {"semiconductor": "Si", "face": "(111)", "contact": "YGa2"}, "name": "YGa₂ on Si(111)", "semiconductor": "Si", "semiconductor_face": "(111)", "contact": "YGa2", "contact_structure": "relaxed from COD 1523117", "contact_space_group": "P6/mmm", "spin": "none, so any magnetic order is left out", "terminating_element": null, "segregated_element": null, "method": "Periodic cells of alternating semiconductor and contact, each with two interfaces and its own orientation of the contact, which takes the strain. The learned potential PET-MAD chose each cell's endings and arrangement. Our DFT code then relaxed all but the semiconductor's middle in r²SCAN (PAW, 480 eV). A barrier joins r²SCAN's Fermi level to the bulk's HSE06 band edges through the electrostatic potential in that middle, with spin–orbit coupling in the valence edge. It and the interface energy are means of the cell's two interfaces. The interface energy is against the bulk semiconductor and the strained contact, whose strain energy is the learned potential's, at the chemical potentials given, and against the pure element for any added atoms. A relaxation has settled once its forces are under 0.12 eV/Å and the next step promises under 0.03 eV, or once they are under 0.35 eV/Å and two steps have gained under 0.03 eV.", "check_against_measurements": {"summary": "This method failed its comparison with measurements on such contacts. Against published barriers of 12 compound contacts on Si and Ge, half of them sputtered nitrides and most with one reading, it was 0.30 eV off (root mean square). The difference between two contacts was 0.36 eV off, which is worse than the 0.26 eV of predicting none, and had the right sign in only 7 of 18 pairs that differ by 0.2 eV or more. Three of the nitrides, including the worst miss, had an amorphous layer at the interface, which the calculation lacks, but it fails without them too. SiGe and interface energies are unchecked. So these values are this method's, and aren't known to be a real contact's.", "properties": {}}, "notes": ["with one cell, the barrier is that of the arrangement found, and another search could give a different one", "every interface is clean and at 0 K; the search lets the outer 3 to 4 Å of each crystal mix, which for a reactive metal can take up most or all of the contact, as that may be only 11 Å thick", "the search is short and can miss the lowest arrangement, and the barriers have no image lowering or band bending", "the k-mesh is shifted to leave out the zone's centre, so states at a band's very edge aren't sampled; a negative barrier means that the Fermi level lies in the band, and its size is rough", "VASP supplied the band edges' small steps from the k-mesh to the true extrema, and the spin–orbit shift"], "caution": "Some of these results are doubtful; see the notes after them.", "electron_barrier_eV": 0.07, "hole_barrier_eV": 1.05, "hse06_band_gap_eV": 1.12, "interface_energy_J_per_m2": 0.4, "values_are": "means over the cells", "cells_without_a_result": 0, "barrier_standard_error_eV": 0.14, "barrier_standard_error_is": "from the 0.14 eV by which such a contact's cells usually scatter", "chemical_potentials_against_the_elements_eV": {"Si": 0.0, "Y": -1.18, "Ga": -0.59}, "cells": [{"contact_face": "(0001)", "contact_strains_percent": [6.4, 6.4], "area_angstrom2": 51.3, "formula": "Ga18Si62Y12", "electron_barrier_eV": 0.07, "hole_barrier_eV": 1.05, "interface_energy_J_per_m2": 0.4, "k_mesh": [4, 4, 1], "largest_force_eV_per_angstrom": 0.054, "relaxation_settled": true, "thickest_mixed_layer_angstrom": 0.0, "contact_atoms": 30, "contact_atoms_over_3.6_angstrom_from_the_semiconductors": 16, "structure_from_the_learned_potential": {"lattice_angstrom": [[7.693, 0.0, 0.0], [-3.846, 6.662, 0.0], [-3.845, 2.228, 36.524]], "species": ["Ga", "Ga", "Ga", "Ga", "Ga", "Ga", "Y", "Y", "Y", "Si", "Si", "Si", "Si", "Si", "Si", "Si", "Si", "Si", "Si", "Si", "Si", "Si", "Si", "Si", "Si", "Si", "Si", "Si", "Si", "Si", "Si", "Si", "Si", "Si", "Si", "Si", "Si", "Si", "Si", "Si", "Si", "Si", "Si", "Si", "Si", "Si", "Si", "Si", "Si", "Si", "Si", "Si", "Si", "Si", "Si", "Si", "Si", "Si", "Si", "Si", "Si", "Si", "Si", "Si", "Si", "Si", "Si", "Si", "Si", "Si", "Si", "Y", "Y", "Y", "Ga", "Ga", "Ga", "Ga", "Ga", "Ga", "Y", "Y", "Y", "Ga", "Ga", "Ga", "Ga", "Ga", "Ga", "Y", "Y", "Y"], "cartesian_positions_angstrom": [[5.774, 1.104, -13.456], [0.662, 5.611, -13.028], [4.539, 3.275, -13.027], [0.579, 1.087, -13.026], [1.928, 3.327, -12.81], [-1.921, 5.547, -12.663], [-0.157, 3.996, -10.569], [3.55, 4.797, -10.565], [2.392, 1.194, -10.567], [1.171, 6.586, -10.549], [-0.514, 1.046, -10.544], [5.127, 2.353, -10.548], [1.931, 3.331, -8.382], [0.112, 6.53, -8.275], [0.075, 0.153, -8.274], [5.615, 3.314, -8.277], [-0.037, 4.327, -7.471], [2.058, 1.129, -7.471], [3.777, 4.542, -7.471], [5.78, 1.114, -7.428], [1.923, 1.11, -5.104], [0.0, 4.442, -5.104], [5.77, 1.11, -5.104], [3.846, 4.442, -5.104], [3.846, 2.221, -4.318], [1.923, 5.552, -4.318], [0.0, 2.221, -4.318], [-1.923, 5.552, -4.318], [3.846, 2.221, -1.963], [1.923, 5.552, -1.963], [0.0, 2.221, -1.963], [-1.923, 5.552, -1.963], [-1.923, 3.331, -1.178], [-3.846, 6.662, -1.178], [1.923, 3.331, -1.178], [0.0, 6.662, -1.178], [-1.923, 3.331, 1.178], [-3.846, 6.662, 1.178], [1.923, 3.331, 1.178], [0.0, 6.662, 1.178], [0.0, 4.442, 1.963], [1.923, 1.11, 1.963], [3.846, 4.442, 1.963], [5.77, 1.11, 1.963], [0.0, 4.442, 4.318], [1.923, 1.11, 4.318], [3.846, 4.442, 4.318], [5.77, 1.11, 4.318], [1.923, 5.552, 5.104], [3.846, 2.221, 5.104], [-1.923, 5.552, 5.104], [0.0, 2.221, 5.104], [3.864, 2.247, 7.459], [1.882, 5.556, 7.46], [0.006, 2.185, 7.46], [-1.929, 5.55, 7.474], [1.918, 3.328, 8.196], [3.814, 6.618, 8.254], [-1.88, 3.328, 8.254], [3.817, 0.042, 8.253], [1.909, 3.328, 10.527], [3.745, 6.557, 10.622], [-1.805, 3.307, 10.622], [3.785, 0.127, 10.622], [1.736, 1.134, 11.405], [3.893, 4.277, 11.405], [0.097, 4.575, 11.401], [5.755, 1.108, 11.538], [1.256, 2.084, 13.65], [3.315, 3.387, 13.652], [1.158, 4.517, 13.65], [3.672, 0.446, 13.713], [-1.467, 3.246, 13.704], [3.525, 6.293, 13.715], [-1.925, 5.551, 15.808], [5.765, 1.111, 15.95], [0.709, 1.18, 16.119], [4.39, 3.354, 16.125], [0.665, 5.462, 16.132], [1.92, 3.335, 16.679], [3.265, 1.016, 17.892], [-0.756, 3.321, 17.89], [3.262, 5.657, 17.89], [0.645, 1.112, 19.818], [4.492, 3.333, 19.816], [0.644, 5.554, 19.818], [-1.919, 5.554, 19.812], [5.772, 1.112, 19.872], [1.927, 3.335, 19.804], [3.25, 1.032, 21.755], [-0.724, 3.334, 21.754], [3.258, 5.628, 21.753]]}, "structure_relaxed_in_r2scan": {"lattice_angstrom": [[7.693, 0.0, 0.0], [-3.846, 6.662, 0.0], [-3.864, 2.233, 36.496]], "species": ["Ga", "Ga", "Ga", "Ga", "Ga", "Ga", "Y", "Y", "Y", "Si", "Si", "Si", "Si", "Si", "Si", "Si", "Si", "Si", "Si", "Si", "Si", "Si", "Si", "Si", "Si", "Si", "Si", "Si", "Si", "Si", "Si", "Si", "Si", "Si", "Si", "Si", "Si", "Si", "Si", "Si", "Si", "Si", "Si", "Si", "Si", "Si", "Si", "Si", "Si", "Si", "Si", "Si", "Si", "Si", "Si", "Si", "Si", "Si", "Si", "Si", "Si", "Si", "Si", "Si", "Si", "Si", "Si", "Si", "Si", "Si", "Si", "Y", "Y", "Y", "Ga", "Ga", "Ga", "Ga", "Ga", "Ga", "Y", "Y", "Y", "Ga", "Ga", "Ga", "Ga", "Ga", "Ga", "Y", "Y", "Y"], "cartesian_positions_angstrom": [[5.782, 1.093, -13.521], [0.666, 5.648, -13.028], [4.599, 3.273, -12.989], [0.564, 1.072, -12.991], [1.942, 3.322, -12.765], [-1.911, 5.549, -12.717], [-0.153, 3.953, -10.598], [3.53, 4.799, -10.561], [2.388, 1.215, -10.528], [1.166, 6.574, -10.569], [-0.516, 1.055, -10.535], [5.11, 2.355, -10.528], [1.93, 3.338, -8.405], [0.108, 6.52, -8.288], [0.097, 0.153, -8.302], [5.603, 3.324, -8.293], [-0.034, 4.322, -7.467], [2.065, 1.148, -7.467], [3.763, 4.548, -7.466], [5.783, 1.109, -7.431], [1.923, 1.11, -5.104], [0.0, 4.442, -5.104], [5.77, 1.11, -5.104], [3.846, 4.442, -5.104], [3.846, 2.221, -4.318], [1.923, 5.552, -4.318], [0.0, 2.221, -4.318], [-1.923, 5.552, -4.318], [3.846, 2.221, -1.963], [1.923, 5.552, -1.963], [0.0, 2.221, -1.963], [-1.923, 5.552, -1.963], [-1.923, 3.331, -1.178], [-3.846, 6.662, -1.178], [1.923, 3.331, -1.178], [0.0, 6.662, -1.178], [-1.923, 3.331, 1.178], [-3.846, 6.662, 1.178], [1.923, 3.331, 1.178], [0.0, 6.662, 1.178], [0.0, 4.442, 1.963], [1.923, 1.11, 1.963], [3.846, 4.442, 1.963], [5.77, 1.11, 1.963], [0.0, 4.442, 4.318], [1.923, 1.11, 4.318], [3.846, 4.442, 4.318], [5.77, 1.11, 4.318], [1.923, 5.552, 5.104], [3.846, 2.221, 5.104], [-1.923, 5.552, 5.104], [0.0, 2.221, 5.104], [3.862, 2.243, 7.461], [1.89, 5.552, 7.458], [0.005, 2.188, 7.46], [-1.925, 5.55, 7.471], [1.914, 3.328, 8.206], [3.82, 6.622, 8.256], [-1.886, 3.329, 8.256], [3.824, 0.036, 8.259], [1.91, 3.333, 10.541], [3.75, 6.558, 10.617], [-1.784, 3.305, 10.615], [3.802, 0.143, 10.618], [1.735, 1.132, 11.424], [3.914, 4.276, 11.426], [0.09, 4.597, 11.435], [5.769, 1.113, 11.554], [1.263, 2.074, 13.695], [3.331, 3.382, 13.661], [1.171, 4.521, 13.662], [3.702, 0.456, 13.677], [-1.452, 3.232, 13.7], [3.499, 6.282, 13.737], [-1.922, 5.553, 15.86], [5.764, 1.115, 15.905], [0.727, 1.177, 16.156], [4.388, 3.388, 16.127], [0.662, 5.453, 16.122], [1.916, 3.326, 16.681], [3.295, 1.007, 17.896], [-0.78, 3.317, 17.888], [3.242, 5.679, 17.885], [0.645, 1.119, 19.825], [4.488, 3.344, 19.827], [0.652, 5.559, 19.825], [-1.929, 5.549, 19.747], [5.768, 1.106, 19.877], [1.915, 3.318, 19.812], [3.259, 0.988, 21.744], [-0.774, 3.364, 21.737], [3.293, 5.647, 21.749]]}}], "notes_on_the_results": {"notes": ["the chemical potentials given are in the middle of the range that the two crystals allow; the search could add or remove atoms at those, as if from a reservoir, and the interface energy includes what that gained; had the two crystals been their only source, with pure elements left over, the same cells would give about 1.0 J/m², or less if those elements reacted in turn", "at electron barriers under 0.11 eV the Fermi level is inside r²SCAN's own conduction band, whose electrons may hold the barrier up"]}, "run_times": ["structure search with the learned potential PET-MAD (92 atoms): 470 s on 16 vCPUs (AMD EPYC).", "r²SCAN relaxation in our DFT code (92 atoms): 40 s on 16 vCPUs (Intel Xeon).", "r²SCAN single point in our DFT code (92 atoms): 127 s on 16 vCPUs (Intel Xeon)."]}